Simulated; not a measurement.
{"formula": "Sr3Ni4Zn4", "space_group": "I-43m", "property": "electric field gradients and quadrupole couplings", "method": {"name": "r²SCAN", "program": "our DFT code", "known_error": "In our tests on 74 crystals, 83 quadrupole couplings of various elements lay typically 10% from the measured ones, and within 25% four times in five, though small ones can be far off."}, "notes": ["The gradients are for atoms at rest. Vzz is the tensor's principal value of largest size. A coupling is the size of eQVzz/h, for the isotope's tabulated quadrupole moment Q (Stone, IAEA, INDC(NDS)-0833, 2021).", "The gradient at Ni is less sure than the known error says. In our repeats of gradients over 0.3 × 10²¹ V/m² that passed our other checks, our DFT code's and VASP's sizes differed by over a quarter at 17 of 48 sites of Ni and 12 of 44 of Ir, against 4% of all others."], "caution": "Some of these results are doubtful; see the notes after them.", "structure": {"cell": {"a": 7.524}, "sites": [["Sr", "6b", 0, 0.5, 0.5], ["Ni", "8c", 0.1148, 0.1148, 0.1148], ["Zn", "8c", 0.3003, 0.3003, 0.3003]], "relaxed_in": "r²SCAN", "starting_structure": "a calculated one from the Alexandria database"}, "values": {"sites": {"Sr": {"Vzz_1e21_V_per_m2": -9.2, "asymmetry": 0.0, "isotope": "87Sr", "quadrupole_coupling_size_MHz": 67.8, "highest_NQR_line_MHz": 11.3}, "Ni": {"Vzz_1e21_V_per_m2": -1.21, "asymmetry": 0.0, "isotope": "61Ni", "quadrupole_coupling_size_MHz": 4.76, "highest_NQR_line_MHz": 2.38}, "Zn": {"Vzz_1e21_V_per_m2": -8.16, "asymmetry": 0.0, "Vzz_axis": "along ⟨111⟩ (towards a neighbouring Ni)", "isotope": "67Zn", "quadrupole_coupling_size_MHz": 24.1, "highest_NQR_line_MHz": 7.22}}}, "ground_state": {"method": "r²SCAN", "program": "our DFT code", "energy_above_hull_meV_per_atom": 5, "magnetic_order": "none"}, "notes_on_the_results": {"notes": ["Among the atoms of Zn, Vzz lies along 4 different directions.", "At Sr and Ni, a coarser mesh of k-points may change the gradient by up to a quarter, or by 0.04 × 10²¹ V/m² where it is small."]}, "run_times": {"this_property": ["Our DFT code, r²SCAN single point with electric field gradients, 2 runs (11 atoms): 17 s (10×10×10 k-mesh) and 20 s (8×8×8 k-mesh) on 4 vCPUs (AMD EPYC)."]}}